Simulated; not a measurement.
{"material": "amorphous SiO₂/largely crystalline HfO₂ with an oxide layer of 50% Lu and 50% Mg", "family": "dipole layers between amorphous silica and largely crystalline hafnia", "design": {"dopant": "Mg", "codopant": "Lu", "share": 50}, "added_cations_1e14_per_cm2": {"Lu": 3.63, "Mg": 3.63}, "method": "Learned potentials made this structure. NEP89 quenched the two films, and PET-MAD relaxed them, and then, with every mass set to 25 u, melted the middle of the stack at 5000 K, held it at 3200 K for 4.5 ps, cooled it to 1400 K in 9 ps and then to 100 K, and relaxed it. r²SCAN at 500 eV (PAW, Γ point, dipole correction) then relaxed it for up to 12 steps, towards 0.12 eV/Å. Atoms tagged 0 stayed where the potentials put them, and those tagged 2 moved as one body. The undoped stacks' and crystalline oxides' values were calculated beforehand in the DFT code, with the same PAW files. A threshold shift is the vacuum step of a blank, which is the same stack with a layer of HfO₂, less this stack's.", "check_against_measurements": "This method missed its check: for six elements, differences between mean shifts were 0.32 V off, where 0.25 was allowed and predicting no change gives 0.44. That supports a large change's direction, and not its size. The other quantities are unchecked. No measured shift was compared for Lu.", "limits": "There is no silicon channel, gate metal or fixed charge, and the layer was put at the interface by hand. The potentials have no explicit long-range electrostatics. PET-MAD's energies favour large dipoles more than r²SCAN's do, so it probably exaggerates differences between layers. The slab's free faces can set its gap. The melt's height is fixed by an assumed volume for each oxide, which the added thickness mostly repeats.", "note": "This is one small glass. Its step scatters from glass to glass by 0.6 to 1.2 V, depending on the layer, so only the mean of many is a prediction. A state's shares are as the DFT code divides it among the atoms, and another division would give other shares.", "zero_of_the_shifts": "The blank only adds HfO₂ to HfO₂, which should shift nothing, yet its vacuum step lies 0.26 ± 0.05 V from that of the stack with no layer, for an unknown cause. So the zero of these shifts is unsure by about that much, and those from the blank were mostly more negative than the measured ones.", "threshold_shift_of_all_cells_V": {"mean": -0.289, "standard_error": 0.077, "cells": 128, "mean_from_the_stack_with_no_layer": -0.025}, "r2SCAN": {"vacuum_step_hafnia_less_silica_eV": -0.786, "slab_gap_eV": 4.131, "highest_filled_state_shares": {"O": 0.96, "Si": 0.0, "Hf": 0.04, "Lu": 0.0, "Mg": 0.0}, "lowest_empty_state_shares": {"O": 0.48, "Si": 0.0, "Hf": 0.49, "Lu": 0.02, "Mg": 0.0}, "threshold_shift_V": -0.583, "largest_force_left_eV_per_angstrom": 0.094, "dopants": {"Lu": {"effective_coordination_number": 5.0, "oxygen_bond_angstrom": 2.194, "share_of_its_oxygens_on_Si": 0.22, "share_of_its_oxygens_on_Hf": 0.72}, "Mg": {"effective_coordination_number": 4.04, "oxygen_bond_angstrom": 2.0, "share_of_its_oxygens_on_Si": 0.53, "share_of_its_oxygens_on_Hf": 0.53}}, "Si_O_Si_bridges": 43, "oxygens_on_one_Si": 10, "O_O_bonds": 0}, "structure_from_the_learned_potentials": {"cell_angstrom": [10.5, 10.5, 28.0], "elements": "O O Si O O O O Si Si O O Si O O O Si O O Si Si Si O O Si O O O Si O O Si Si O O O O O Si Si O O O Si Si O O Si O O Si O O O O O O O O O Si O Si Si O O O O Si Si O O Si Hf O O O Hf Hf O O O Hf O Hf O Hf Hf O O Hf Hf O O O O Hf O O O O Hf Hf O Hf Hf O O O O O O O O O Hf Hf Hf Hf O O O O O Hf O O Hf O O O O Hf O O O Hf Hf O O O Hf O O O O Lu Lu O O Mg Mg O O O Mg Lu O O Mg O O Lu", "tags": "100010111010110001101101111100110011101101010001000101011110010100001000112212121111212222222122211212122112112211121222122111111112122211221221111111111111111111", "positions_angstrom": [[10.414, 3.453, 9.938], [0.514, 7.755, 7.806], [7.578, 5.099, 5.845], [5.448, 2.96, 7.199], [3.64, 10.412, 10.604], [6.96, 9.418, 5.628], [1.701, 6.618, 11.919], [0.606, 0.422, 12.65], [2.824, 0.458, 9.338], [1.35, 4.02, 5.26], [4.721, 9.812, 12.949], [0.034, 3.964, 6.245], [1.6, 1.436, 9.871], [8.406, 5.908, 13.97], [3.249, 5.728, 5.491], [6.077, 6.374, 8.099], [7.47, 6.648, 5.271], [1.932, 5.986, 9.349], [1.089, 2.705, 10.719], [3.808, 7.034, 6.255], [9.619, 4.812, 10.509], [8.085, 4.373, 10.295], [5.039, 7.69, 5.426], [8.574, 9.606, 11.68], [10.012, 4.973, 12.032], [0.744, 2.062, 12.225], [7.416, 1.88, 10.042], [7.395, 3.149, 11.068], [6.71, 7.757, 7.532], [0.316, 5.029, 7.436], [7.887, 0.6, 9.116], [3.678, 0.242, 12.223], [4.504, 6.445, 7.629], [2.979, 3.756, 7.332], [2.102, 3.955, 11.18], [3.927, 1.838, 12.53], [9.88, 6.103, 9.558], [4.164, 3.02, 8.156], [2.364, 5.591, 10.861], [2.951, 7.488, 14.197], [4.05, 3.232, 5.008], [3.954, 5.715, 11.203], [5.555, 2.891, 5.593], [1.687, 6.737, 13.539], [9.461, 0.794, 8.439], [3.743, 1.508, 8.564], [9.966, 0.881, 6.909], [7.979, 9.845, 10.171], [0.534, 10.145, 6.597], [2.902, 4.169, 5.741], [2.411, 9.718, 8.336], [6.042, 6.048, 9.682], [6.595, 4.036, 5.081], [7.78, 2.876, 12.601], [0.008, 2.388, 6.633], [8.751, 8.004, 12.099], [3.863, 0.586, 17.466], [5.894, 3.86, 11.393], [7.699, 10.311, 12.837], [0.559, 6.25, 8.447], [9.084, 4.483, 5.679], [9.072, 7.338, 13.548], [1.488, 8.949, 7.25], [4.414, 3.945, 9.408], [8.576, 0.774, 6.099], [6.12, 1.372, 5.418], [6.996, 5.216, 7.38], [7.029, 0.372, 6.354], [5.129, 4.936, 10.422], [2.605, 8.134, 6.365], [6.599, 0.377, 7.978], [6.583, 7.89, 5.907], [8.606, 0.08, 18.361], [2.909, 5.533, 19.377], [6.418, 5.498, 22.984], [1.499, 0.25, 21.178], [3.383, 3.717, 18.741], [2.61, 8.997, 21.46], [5.465, 6.652, 14.987], [9.276, 3.748, 20.979], [2.721, 1.846, 19.381], [3.657, 5.797, 15.537], [8.048, 1.966, 19.305], [7.337, 3.758, 18.374], [3.976, 2.0, 22.948], [10.126, 9.292, 15.684], [0.023, 0.246, 22.565], [4.029, 0.25, 20.984], [9.224, 1.999, 22.939], [2.613, 1.999, 21.469], [7.86, 5.497, 21.456], [9.223, 5.502, 22.935], [6.419, 8.993, 22.984], [0.042, 0.969, 18.472], [1.167, 1.998, 22.992], [5.274, 0.244, 22.569], [4.026, 3.747, 20.985], [1.238, 10.309, 16.359], [2.11, 10.37, 12.654], [6.745, 3.745, 21.177], [2.149, 7.054, 18.357], [5.273, 7.245, 22.562], [8.483, 8.368, 14.699], [5.274, 3.746, 22.57], [7.862, 1.997, 21.462], [6.843, 4.422, 16.555], [9.776, 8.859, 17.568], [1.496, 3.748, 21.179], [4.336, 3.998, 14.347], [1.841, 6.264, 16.543], [9.273, 7.246, 20.973], [6.746, 0.246, 21.175], [0.289, 6.429, 18.702], [7.822, 5.468, 19.299], [5.102, 0.646, 19.054], [0.021, 3.747, 22.568], [5.495, 8.592, 17.369], [2.61, 5.499, 21.462], [1.166, 5.5, 22.986], [9.278, 0.251, 20.977], [9.148, 6.274, 16.66], [4.024, 7.245, 20.978], [6.418, 1.994, 22.988], [1.918, 0.215, 18.184], [5.348, 2.76, 18.525], [10.407, 3.398, 14.931], [7.133, 0.052, 14.733], [2.152, 8.991, 19.095], [0.222, 7.466, 13.966], [1.923, 5.256, 14.186], [2.516, 2.104, 15.251], [0.021, 7.247, 22.56], [8.09, 8.95, 19.375], [1.493, 7.248, 21.168], [3.976, 8.995, 22.934], [7.86, 8.996, 21.454], [7.31, 6.152, 15.781], [9.232, 3.657, 17.738], [6.744, 7.247, 21.167], [1.168, 8.994, 22.984], [8.938, 7.154, 18.584], [9.225, 8.998, 22.93], [3.974, 5.5, 22.94], [1.479, 3.629, 17.969], [10.478, 0.3, 14.127], [2.47, 3.247, 13.541], [0.221, 4.801, 16.549], [3.916, 4.318, 16.924], [8.715, 0.205, 16.114], [4.693, 8.354, 14.131], [9.214, 3.992, 13.494], [5.753, 9.368, 15.484], [6.636, 0.188, 17.805], [7.034, 7.392, 17.391], [0.634, 1.651, 15.471], [10.431, 2.933, 19.23], [10.096, 10.218, 11.609], [3.964, 7.346, 17.146], [5.614, 2.852, 13.214], [5.014, 9.192, 19.142], [6.106, 1.706, 14.782], [4.449, 2.382, 16.003]]}, "structure_after_r2SCAN": {"cell_angstrom": [10.5, 10.5, 28.0], "elements": "O O Si O O O O Si Si O O Si O O O Si O O Si Si Si O O Si O O O Si O O Si Si O O O O O Si Si O O O Si Si O O Si O O Si O O O O O O O O O Si O Si Si O O O O Si Si O O Si Hf O O O Hf Hf O O O Hf O Hf O Hf Hf O O Hf Hf O O O O Hf O O O O Hf Hf O Hf Hf O O O O O O O O O Hf Hf Hf Hf O O O O O Hf O O Hf O O O O Hf O O O Hf Hf O O O Hf O O O O Lu Lu O O Mg Mg O O O Mg Lu O O Mg O O Lu", "tags": "100010111010110001101101111100110011101101010001000101011110010100001000112212121111212222222122211212122112112211121222122111111112122211221221111111111111111111", "positions_angstrom": [[10.376, 3.436, 9.852], [0.514, 7.755, 7.806], [7.578, 5.099, 5.845], [5.448, 2.96, 7.199], [3.626, 10.368, 10.565], [6.96, 9.418, 5.628], [1.62, 6.63, 11.795], [0.546, 0.369, 12.554], [2.817, 0.454, 9.32], [1.35, 4.02, 5.26], [4.703, 9.83, 12.917], [0.034, 3.964, 6.245], [1.58, 1.426, 9.804], [8.221, 5.807, 13.794], [3.249, 5.728, 5.491], [6.077, 6.374, 8.099], [7.47, 6.648, 5.271], [1.95, 5.972, 9.289], [1.044, 2.688, 10.644], [3.808, 7.034, 6.255], [9.593, 4.782, 10.461], [8.056, 4.354, 10.248], [5.039, 7.69, 5.426], [8.543, 9.523, 11.578], [9.994, 4.912, 11.982], [0.664, 2.011, 12.121], [7.404, 1.861, 10.013], [7.365, 3.132, 11.029], [6.71, 7.757, 7.532], [0.316, 5.029, 7.436], [7.884, 0.588, 9.096], [3.64, 0.233, 12.166], [4.504, 6.445, 7.629], [2.979, 3.756, 7.332], [2.062, 3.935, 11.105], [3.863, 1.832, 12.418], [9.877, 6.094, 9.546], [4.164, 3.02, 8.156], [2.339, 5.572, 10.81], [2.748, 7.508, 14.115], [4.05, 3.232, 5.008], [3.921, 5.712, 11.182], [5.555, 2.891, 5.593], [1.546, 6.705, 13.416], [9.461, 0.794, 8.439], [3.743, 1.508, 8.564], [9.966, 0.881, 6.909], [7.959, 9.791, 10.077], [0.534, 10.145, 6.597], [2.902, 4.169, 5.741], [2.411, 9.718, 8.336], [6.037, 6.073, 9.688], [6.595, 4.036, 5.081], [7.742, 2.824, 12.55], [0.008, 2.388, 6.633], [8.65, 7.91, 11.954], [3.665, 0.392, 17.362], [5.879, 3.871, 11.37], [7.666, 10.251, 12.71], [0.559, 6.25, 8.447], [9.084, 4.483, 5.679], [8.911, 7.235, 13.413], [1.488, 8.949, 7.25], [4.424, 3.965, 9.384], [8.576, 0.774, 6.099], [6.12, 1.372, 5.418], [6.996, 5.216, 7.38], [7.029, 0.372, 6.354], [5.117, 4.954, 10.413], [2.605, 8.134, 6.365], [6.599, 0.377, 7.978], [6.583, 7.89, 5.907], [8.397, -0.094, 18.187], [2.634, 5.364, 19.201], [6.137, 5.323, 22.796], [1.218, 0.075, 20.99], [3.121, 3.566, 18.563], [2.329, 8.822, 21.272], [5.266, 6.577, 14.83], [8.995, 3.573, 20.792], [2.42, 1.709, 19.211], [3.478, 5.716, 15.41], [7.769, 1.792, 19.122], [7.108, 3.596, 18.182], [3.695, 1.825, 22.76], [9.94, 9.213, 15.52], [-0.257, 0.072, 22.377], [3.748, 0.076, 20.796], [8.944, 1.825, 22.751], [2.332, 1.825, 21.281], [7.579, 5.322, 21.268], [8.942, 5.328, 22.747], [6.139, 8.818, 22.796], [-0.188, 0.796, 18.315], [0.886, 1.823, 22.804], [4.994, 0.069, 22.381], [3.746, 3.572, 20.797], [1.054, 10.188, 16.245], [2.07, 10.365, 12.586], [6.464, 3.57, 20.989], [1.917, 6.904, 18.192], [4.992, 7.07, 22.374], [8.307, 8.269, 14.542], [4.993, 3.571, 22.382], [7.581, 1.822, 21.274], [6.592, 4.257, 16.365], [9.547, 8.692, 17.374], [1.215, 3.573, 20.991], [4.234, 3.925, 14.265], [1.605, 6.179, 16.361], [8.993, 7.072, 20.785], [6.465, 0.071, 20.987], [0.047, 6.248, 18.505], [7.554, 5.302, 19.11], [4.941, 0.457, 18.924], [-0.26, 3.573, 22.38], [5.296, 8.438, 17.219], [2.329, 5.324, 21.274], [0.885, 5.325, 22.798], [8.997, 0.076, 20.789], [8.902, 6.106, 16.477], [3.743, 7.07, 20.79], [6.138, 1.819, 22.8], [1.724, 0.054, 18.063], [5.097, 2.593, 18.287], [10.391, 3.314, 14.794], [6.94, -0.077, 14.563], [1.926, 8.822, 18.955], [0.053, 7.358, 13.84], [1.86, 5.213, 13.991], [2.452, 1.986, 15.157], [-0.26, 7.072, 22.372], [7.851, 8.778, 19.187], [1.212, 7.073, 20.98], [3.695, 8.821, 22.747], [7.579, 8.822, 21.266], [7.086, 5.989, 15.596], [8.994, 3.492, 17.56], [6.463, 7.072, 20.979], [0.887, 8.82, 22.796], [8.692, 6.992, 18.398], [8.944, 8.823, 22.742], [3.694, 5.325, 22.752], [1.231, 3.464, 17.788], [10.391, 0.247, 14.014], [2.378, 3.168, 13.476], [0.017, 4.692, 16.44], [3.681, 4.25, 16.795], [8.511, 0.089, 15.948], [4.508, 8.295, 14.007], [9.167, 3.913, 13.407], [5.592, 9.244, 15.365], [6.425, 0.013, 17.63], [6.811, 7.208, 17.217], [0.573, 1.56, 15.394], [10.192, 2.756, 19.06], [10.083, 10.104, 11.511], [3.745, 7.206, 17.025], [5.528, 2.824, 13.152], [4.845, 9.021, 19.009], [5.992, 1.616, 14.671], [4.382, 2.299, 15.943]]}, "run_times": ["melt and quench of 2 cells with the learned potential PET-MAD, 64 runs (162 atoms): 2,270 to 4,951 s each on 4 vCPUs (AMD EPYC, Intel Xeon).", "r²SCAN relaxation, 128 runs (162 atoms): 87 to 965 s each on 16 vCPUs (AMD EPYC, Intel Xeon).", "HSE06 single point, 4 runs (162 atoms): 624 to 1,263 s each on 16 vCPUs (AMD EPYC, Intel Xeon)."]}